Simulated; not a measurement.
{"formula": "Nb5CrRu4", "space_group": "P4/mmm", "property": "magnetic ordering temperature, exchange couplings and magnons", "method": {"name": "r²SCAN linear response, with a classical Monte Carlo", "program": "The DFT code and UppASD 6.0.2"}, "notes": ["The spins are turned slightly, with all the electrons free to relax, and the energy is mapped on E = −Σ J e·e over pairs of unit vectors, so a positive J favours parallel spins.", "The model leaves out anisotropy, which can hold a collinear order against a small gain.", "The Curie–Weiss temperature is much rougher than an ordering temperature, and can have the wrong sign where couplings compete.", "A coupling's neighbours are the number of such pairs that an atom of its first site has, on average.", "An element's sites are numbered as they come in the structure.", "The remaining notes are on the crystal's structure and ground state.", "r²SCAN puts the magnetic metals Cr, Fe and Co too low in energy beside many of their compounds, so one that has been made can seem unstable, most of all where that element is among its competing phases."], "caution": "Some of these results are doubtful; see the notes after them.", "values": {"curie_temperature_K": null, "mean_field_temperature_K": null, "curie_weiss_temperature_K": 61, "model_keeps_the_order": false, "magnon_bandwidth_meV": null, "mean_spins_with_what_they_induce_μB": {"Ru1": 0.27}, "chief_couplings": [{"pair": "Ru1–Ru1", "distance_Å": 3.1, "neighbours": 4, "J_meV": 0.43}, {"pair": "Ru1–Ru1", "distance_Å": 3.7, "neighbours": 1, "J_meV": 6.52}, {"pair": "Ru1–Ru1", "distance_Å": 4.38, "neighbours": 4, "J_meV": 0.42}, {"pair": "Ru1–Ru1", "distance_Å": 4.83, "neighbours": 4, "J_meV": 0.31}, {"pair": "Ru1–Ru1", "distance_Å": 5.73, "neighbours": 4, "J_meV": 0.71}, {"pair": "Ru1–Ru1", "distance_Å": 6.19, "neighbours": 4, "J_meV": 0.16}, {"pair": "Ru1–Ru1", "distance_Å": 12.58, "neighbours": 1, "J_meV": 0.03}]}, "structure": {"cell": {"a": 3.097, "c": 16.285}, "sites": [["Nb", "1a", 0, 0, 0], ["Nb", "2g", 0, 0, 0.2055], ["Nb", "2g", 0, 0, 0.4081], ["Cr", "1d", 0.5, 0.5, 0.5], ["Ru", "2h", 0.5, 0.5, 0.1137], ["Ru", "2h", 0.5, 0.5, 0.3056]], "relaxed_in": "r²SCAN", "starting_structure": "a calculated one from the Alexandria database"}, "ground_state": {"method": "r²SCAN", "program": "dft", "energy_above_hull_meV_per_atom": 66, "magnetic_order": "ferromagnetic", "kind_of_order_is_decided_in_this_method": false}, "notes_on_the_results": {"notes": ["No d or f shell in it has a moment of over 0.25 μB, so the model takes the atoms with the largest moments for its spins. Such moments needn't act as rigid spins, so its temperatures may be far off.", "In this calculation it is a metal.", "All of one atom's couplings add up to: Ru1 +15.9 meV. The model fades them out between 12 and 24 Å, and each sum is of the faded ones, though the chief couplings are given whole.", "Cooled in UppASD, the model ends in another collinear order, 0.10 meV per spin below this order. That gain is 1.2% of the cooled state's energy. In that state the Ru1–Ru1 pairs at 12.58 Å that are parallel in this order have a mean cosine of −1.00, and the Ru1–Ru1 pairs at 16.86 Å that are parallel in this order have a mean cosine of −1.00.", "In a classical Monte Carlo (UppASD) the cooled state orders at 41 K, against 62 K in mean field. Since that state isn't the collinear order that was calculated, neither of its temperatures is given as a value. Moments this small change their size as they turn, which the model leaves out, so the temperatures may be wrong by a factor of two or more.", "The response is on a k-mesh of 726 points, with a smearing of 0.1 eV.", "A metal's distant couplings converge slowly. In our test on 142 metals of up to 16 atoms, by the force theorem, a k-mesh 1.5 times as fine, with the couplings faded out by 36 Å, changed the mean-field temperature by a median 1%. It changed those stiffnesses and magnon speeds that we would give as values by a median 3%, and one in ten by over 14%, and it reversed the order's stability against small turns in 9 of the metals.", "The remaining notes are on the crystal's structure and ground state.", "The magnetic order is undecided, since the lowest states are too close to rank with confidence. DFT often gives a metal weak moments that the real one lacks, so this one's may not be real."]}, "run_times": {"this_property": ["r²SCAN single point (10 atoms, 98 k-points, spin-polarised, light settings): 14 s on 4 vCPUs (Intel Xeon).", "r²SCAN single point with exchange couplings (10 atoms, 726 k-points, spin-polarised): 7.8 min on 8 vCPUs (Intel Xeon).", "UppASD, classical Heisenberg Monte Carlo temperature scan with the model's ground state (2 spins and 769 couplings per cell, supercells of some thousands of spins): 13 min on 2 vCPUs (AMD EPYC).", "Together these used 90 vCPU-minutes."]}}